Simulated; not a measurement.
{"formula": "C8H7NS", "space_group": "P2_1", "property": "band gap", "method": {"name": "HSE06, without phonons or spin–orbit coupling, but for the values that name the coupling", "program": "dft", "known_error": "In our tests on crystals of molecules or rare-gas atoms, HSE06's gap was 2 to 4.6 eV narrower than our G₀W₀'s and 3.8 narrower than one measured band gap, though 0.3 above one edge of absorption."}, "notes": ["HSE06's band edges were sought on its k-mesh, at points where the ground state's bands lie at or near their edges, and where its own levels pointed to a narrower gap. So a place that symmetry doesn't fix is usually taken from those bands, and is only rough.", "Coordinates of k are in the reciprocal axes of the conventional cell."], "values": {"band_gap_eV": 4.49, "gap_type": "indirect", "valence_top_at": "zone-boundary point k = (0.5, 0, 0)", "conduction_bottom_at": "Γ", "least_direct_gap_eV": 4.59, "least_direct_gap_at": "near k = (0.04, 0, 0.05)", "band_gap_with_spin_orbit_eV": 4.49}, "structure": {"cell": {"a": 5.9, "b": 7.249, "c": 8.401, "beta": 97.09}, "sites": [["C", "2a", 0.0418, 0, 0.0034], ["C", "2a", 0.0869, 0.9372, 0.2977], ["C", "2a", 0.1177, 0.988, 0.8537], ["C", "2a", 0.1722, 0.9265, 0.1384], ["C", "2a", 0.3259, 0.9038, 0.8381], ["C", "2a", 0.3804, 0.8414, 0.1219], ["C", "2a", 0.4571, 0.8303, 0.9722], ["C", "2a", 0.4558, 0.1068, 0.4501], ["H", "2a", 0.0132, 0.042, 0.7487], ["H", "2a", 0.0986, 0.45, 0.7119], ["H", "2a", 0.1203, 0.5656, 0.984], ["H", "2a", 0.1423, 0.8222, 0.3763], ["H", "2a", 0.3858, 0.8947, 0.7215], ["H", "2a", 0.3822, 0.2625, 0.04], ["H", "2a", 0.4801, 0.7803, 0.2259], ["N", "2a", 0.3491, 0.5804, 0.5184], ["S", "2a", 0.1774, 0.1511, 0.4102]], "relaxed_in": "r²SCAN+rVV10", "starting_structure": "a measured one from the Crystallography Open Database"}, "ground_state": {"method": "r²SCAN+rVV10", "program": "dft", "energy_above_hull_meV_per_atom": 234, "band_gap_eV": 3.63, "magnetic_order": "none"}, "notes_on_the_results": {"notes": ["Spin–orbit coupling doesn't change the gap in r²SCAN on this structure, and so is taken not to change HSE06's.", "The remaining notes are on the crystal's structure and ground state.", "Its volume ends 6% smaller than in the measured structure from which it began. The calculation leaves out thermal and zero-point expansion."]}, "run_times": {"this_property": ["HSE06 single point with band energies (34 atoms, 16 k-points, bands at 5 k-points): 25 s on 16 vCPUs (AMD EPYC).", "r²SCAN single point (34 atoms, 24 k-points): 17 s on 4 vCPUs (AMD EPYC).", "r²SCAN single point (34 atoms, 120 k-points): 12 s on 16 vCPUs (AMD EPYC).", "r²SCAN single point with band energies, 3 runs (34 atoms, 24 k-points): from 7 s (bands at 21 k-points) to 18 s (bands at 75 k-points) on 16 vCPUs (AMD EPYC), summing to 33 s.", "r²SCAN+SOC single point with band energies (34 atoms, 24 k-points, with a search for the band edges over many further k-points): 65 s on 16 vCPUs (Intel Xeon).", "Together these used 37 vCPU-minutes.", "Of these, the runs added for a study of the band edges with spin–orbit coupling (methods run: r²SCAN, r²SCAN+SOC) used 30 vCPU-minutes.", "A calculation may also rest on runs that weren't added for it."]}}